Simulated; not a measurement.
{"formula": "BaCeBr6", "space_group": "Cc", "property": "spin–orbit splittings at the band edges", "method": {"name": "r²SCAN with spin–orbit coupling", "program": "dft", "known_error": "In our tests on 11 semiconductors with no atom heavier than tellurium, r²SCAN's split-off energies were typically 5% under the measured ones (in Carrier and Wei, arXiv:cond-mat/0403409), while its gaps are usually too narrow, and its spin splittings have had only one test against measurement (Sakano et al., arXiv:1205.3005)."}, "notes": ["The bands, and so the gap, were made self-consistent with spin–orbit coupling, with no atom moved.", "Coordinates of k are in the reciprocal axes of the conventional cell.", "The remaining notes are on the crystal's structure and ground state.", "r²SCAN leaves the 4f electron of trivalent Ce at the Fermi level, which can make an insulator a metal. A partly filled 4f shell has several states in r²SCAN, and a calculation can end in one that is up to 0.1 eV per atom above the lowest.", "The gap of a halide in r²SCAN+rVV10 is typically 25 to 35% too narrow, by our tests."], "caution": "Some of these results are doubtful; see the notes after them.", "values": {"r²SCAN_gap_without_the_coupling_eV": 1.31, "r²SCAN_gap_with_the_coupling_eV": 1.22, "valence_top_at": "near k = (0, 0.08, 0)", "conduction_bottom_at": "near k = (0.67, 0, 0)", "valence_spin_splitting_meV": 4, "valence_spin_splitting_coefficient_α_eV_Å": 0.08, "conduction_spin_splitting_meV": 3}, "structure": {"cell": {"a": 7.707, "b": 12.979, "c": 12.223, "beta": 101.42}, "sites": [["Ba", "4a", 0, 0.082, 0], ["Ce", "4a", 0.0268, 0.4178, 0.0895], ["Br", "4a", 0.1851, 0.2959, 0.9471], ["Br", "4a", 0.0766, 0.4139, 0.4567], ["Br", "4a", 0.2002, 0.1241, 0.4535], ["Br", "4a", 0.3751, 0.449, 0.2166], ["Br", "4a", 0.3529, 0.0589, 0.1969], ["Br", "4a", 0.4581, 0.257, 0.7009]], "relaxed_in": "r²SCAN+rVV10", "starting_structure": "a guess, made by putting other elements into another crystal's structure, and relaxing or resizing it with learned potentials"}, "ground_state": {"method": "r²SCAN+rVV10", "program": "dft", "energy_above_hull_meV_per_atom": 52, "magnetic_order": "none"}, "notes_on_the_results": {"notes": ["r²SCAN's gap with the coupling, 1.22 eV, is well under HSE06's with spin–orbit coupling, 2.35, which can make the spin splittings many times too large.", "Without the coupling, neither edge is a threefold level that lies clear of the other bands, so no split-off energy is given.", "Spins at the valence edge: the band's two branches lie 4.2 meV apart. The edge lies 0.040 Å⁻¹ from Γ, where time reversal makes them meet, and under 1 meV higher than the band there. Near Γ they part by 2αk, with a linear coefficient α of 0.08 eV Å roughly along [0 0 1], 0.05 along [0 1 0], and next to nothing at right angles to both. The spins turn the opposite way to k as k goes round the point, in Dresselhaus's pattern. Their component along any one axis makes up at most 71% of their squared length, with each direction of k weighted by its splitting squared. Rashba's pattern makes up 12% of the spins' squared length, with the same weights.", "Spins at the conduction edge: the band's two branches lie 3.1 meV apart. The edge is a valley away from the k-points at which time reversal makes them meet, so it has no linear coefficient.", "The remaining notes are on the crystal's structure and ground state.", "The crystal's relaxation moved far from the starting structure.", "The crystal's strongest bonds, judged by their lengths, formed layers before its relaxation, and now form a three-dimensional network.", "Its Ce comes out tetravalent, with no moment, which is doubtful in a compound without N, O, F or Cl: in our tests Ce was trivalent in all 30 such compounds that had a gap and a measured structure, though most of their formulas ask for that. So the real crystal, if it exists, may have moments on Ce, and then a narrower gap or none, whatever the method's usual error."]}, "run_times": {"this_property": ["r²SCAN single point (16 atoms, 18 k-points): 29 s on 4 vCPUs (Intel Xeon).", "r²SCAN single point (16 atoms, 63 k-points): 14 s on 16 vCPUs (AMD EPYC).", "r²SCAN single point with band energies (16 atoms, 18 k-points, bands at 51 k-points): 20 s on 16 vCPUs (AMD EPYC).", "r²SCAN single point with band energies (16 atoms, 18 k-points, bands at 5 k-points): 47 s on 4 vCPUs (Intel Xeon).", "r²SCAN+SOC single point with band energies (16 atoms, 18 k-points, with a search for the band edges over many further k-points): 1.8 min on 16 vCPUs (AMD EPYC).", "Together these used 42 vCPU-minutes."]}}